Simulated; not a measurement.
{"formula": "FeNiSb4", "space_group": "P2/m", "property": "plasma frequency and Fermi velocity", "method": {"name": "r²SCAN", "program": "The DFT code and BoltzTraP2 26.3.1", "known_error": "In our tests on 28 metals, its plasma frequencies missed the measured ones by 13% in the median and were mostly too high, most of all in the magnets Fe and FeSn, at 1.7 and 2.6 times the measured."}, "notes": ["BoltzTraP2 interpolated the bands from 580 irreducible k-points. The sums over the Fermi surface are at 300 K, without spin–orbit coupling. The plasma frequency is Drude's, unscreened. All electrons are taken to have one mean free path λ, which isn't calculated. Correlations that make electrons heavier are left out.", "These are the figures of the magnetic order that is given, and can change much with that order.", "The remaining notes are on the crystal's structure and ground state.", "r²SCAN puts the magnetic metals Cr, Fe and Co too low in energy beside many of their compounds, so one that has been made can seem unstable, most of all where that element is among its competing phases.", "r²SCAN can give a metal moments that are too large, or that the real one lacks, and can choose the wrong order."], "structure": {"cell": {"a": 5.536, "b": 3.51, "c": 6.425, "beta": 90.32}, "sites": [["Fe", "1a", 0, 0, 0], ["Ni", "1h", 0.5, 0.5, 0.5], ["Sb", "2m", 0.2002, 0, 0.3573], ["Sb", "2n", 0.2979, 0.5, 0.859]], "relaxed_in": "r²SCAN", "starting_structure": "a calculated one from the Materials Project"}, "values": {"plasma_frequency_eV": 3.17, "rms_fermi_velocity_1e5_m_per_s": 5.89, "resistivity_times_mean_free_path_1e-16_ohm_m2": 30.8, "lowest_plasma_frequency_eV": 1.45, "highest_plasma_frequency_eV": 4.93, "resistivity_times_mean_free_path_along_best_axis_1e-16_ohm_m2": 13.8, "resistivity_times_mean_free_path_along_worst_axis_1e-16_ohm_m2": 104}, "ground_state": {"method": "r²SCAN", "program": "dft", "energy_above_hull_meV_per_atom": 41, "magnetic_order": "antiferromagnetic"}, "notes_on_the_results": {"notes": ["The plasma frequency is 4.93 eV along b, 1.94 at 24° from the normal to the bc plane and 1.45 at 16° from [10−1], with a root mean square of 3.17. On their own k-mesh, these sums have 0.23 states per eV and atom at the Fermi level.", "The resistivity times λ is 13.8 × 10⁻¹⁶ Ω m² along b, 65.8 at 23° from the normal to the bc plane and 104 at 17° from [10−1], with a harmonic mean of 30.8."]}, "run_times": {"this_property": ["r²SCAN single point with band energies, 5 runs (12 atoms, 336 k-points, spin-polarised): from 41 s (bands at 88 k-points) to 74 s (bands at 580 k-points) on 16 vCPUs (AMD EPYC), summing to 4.9 min.", "BoltzTraP2, band interpolation and Boltzmann transport, 3 runs (12 atoms, 16 bands): from 5 s (88 irreducible k-points) to 6 s (580 irreducible k-points) on 4 vCPUs (AMD EPYC), summing to 16 s.", "Together these used 79 vCPU-minutes."]}}